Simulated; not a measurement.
{"formula": "CsPu3O9", "space_group": "Cmmm", "property": "relaxed structure and formation energy", "method": {"name": "r²SCAN", "program": "dft", "known_error": "On compounds of Pa to Cm in our tests, with or without rVV10, it missed over 50 measured formation enthalpies by 0.07 to 0.08 eV per atom and 147 volumes by 2.2% on average."}, "notes": ["A learned potential took the relaxation's first steps, and DFT finished it. No distortion of lower symmetry was looked for, except any that an order of spins or orbitals brings, so the crystal may be unstable against one.", "In our tests the cohesive energies of Th to Cm missed by up to 1 eV per atom.", "The density takes Pu's mass number as 244.", "A label such as Pu1 counts that element's sites, in the structure's order.", "The formation energy is relative to bcc Cs, distorted δ-Pu (not its usual form, antiferromagnetic in r²SCAN, unlike the real metal) and O₂ molecules.", "A partly filled 5f shell has several states in r²SCAN, and a calculation can end in one that is up to 0.1 eV per atom above the lowest, with another gap and another ranking of the magnetic orders. An order of the 5f electrons can distort a crystal far more here than it really does: in our tests it strained a cubic one by 3.5%.", "The moments on plutonium are the spins alone, without the orbital moment, which opposes the spin and is usually as large or larger. The real moments on plutonium, and their order, may be quite different, or they may vanish.", "Plutonium has no stable isotope, so this crystal is radioactive.", "Its gap is called direct or indirect in the zone of the magnetic cell, which is twice as large as the crystal's primitive cell and folds its bands. r²SCAN puts the filled 5f levels of plutonium too high and the empty ones too low, so the real gap may be much wider than r²SCAN's, as it was by 1.5 to 2 eV in our tests of three dioxides.", "r²SCAN can choose the wrong magnetic order, or give one to a crystal that really has none."], "structure": {"cell": {"a": 7.842, "b": 14.016, "c": 4.131}, "sites": [["Cs", "2a", 0, 0, 0], ["Pu", "2c", 0.5, 0, 0.5], ["Pu", "4f", 0.25, 0.25, 0.5], ["O", "2b", 0.5, 0, 0], ["O", "4e", 0.25, 0.25, 0], ["O", "4j", 0, 0.1994, 0.5], ["O", "8q", 0.1793, 0.4036, 0.5]], "relaxed_in": "r²SCAN", "before_relaxation": {"source": "a calculated one from the Alexandria database", "space_group": "P6/mmm", "cell": {"a": 7.99, "c": 4.143}, "sites": [["Cs", "1a", 0, 0, 0], ["Pu", "3g", 0.5, 0, 0.5], ["O", "3f", 0.5, 0, 0], ["O", "6m", 0.2063, 0.4126, 0.5]]}}, "values": {"formation_energy_eV_per_atom": -2.664, "cohesive_energy_eV_per_atom": 5.43, "band_gap_eV": 0.76, "gap_is_direct": false, "least_direct_gap_eV": 0.84, "density_g_per_cm3": 7.38, "volume_Å3_per_atom": 17.47, "magnetic_order": "antiferromagnetic", "kind_of_order_is_decided_in_this_method": true, "net_moment_μB_per_formula_unit": 0.0, "dimensions_of_bonding": 3, "is_polar": false, "nearest_neighbours_Å": {"Pu–O": 1.95, "Cs–O": 3.48}, "neighbours": {"Cs": "18 O at 3.48 to 4.02 Å", "Pu1": "6 O (4 at 1.95 and 2 at 2.07 Å) [PuO₆ octahedron]", "Pu2": "6 O (2 at 2.07, 2 at 2.08 and 2 at 2.22 Å) [PuO₆ octahedron, angles 85 to 95°]", "O1": "2 Pu at 2.07 Å (180° apart) and 2 Cs at 3.92 Å", "O2": "2 Pu at 2.07 Å (180° apart)", "O3": "2 Pu at 2.08 Å (140° apart) and 2 Cs at 3.48 Å", "O4": "2 Pu at 1.95 and 2.22 Å (148° apart) and 2 Cs at 3.52 Å"}, "shortest_distances_of_other_pairs_Å": {"Pu–Pu": 3.92}}, "notes_on_the_results": {"notes": ["The crystal's relaxation began in space group P6/mmm with 13 atoms in the primitive cell, and didn't keep that symmetry.", "Through its 6 O, each Pu shares corners with 6 Pu (Pu–O–Pu 140 to 180°). That count leaves out Cs.", "No energy above the hull was calculated in this method.", "The f electrons can settle in several states here, and a plain start needn't reach the lowest. So after a first relaxation and search of the magnetic orders, the DFT code searched for it, on coarse settings and with no symmetry imposed. The r²SCAN structure and order were then found again, starting from that search's orbitals, which may have less symmetry than the structure that is given. A lower state may still exist, as in a larger cell. Each search of the orbitals was also tried with a negligible U, of 10⁻⁶ eV, which can change where it ends. The crystal isn't compared with competing phases, since their orbitals weren't searched in that way. The ground state wasn't run with spin–orbit coupling, since such a run can't be started from chosen orbitals here."]}, "run_times": {"relaxation_and_ground_state": ["The learned potential PET-OMat, first guess at the structure, which DFT may not use (13 atoms): 9 s on 4 vCPUs (AMD EPYC).", "r²SCAN single point, 23 runs: from 10 s (13 atoms, 112 k-points, light settings) to 19 min (13 atoms, 192 k-points, spin-polarised) on 4 vCPUs, summing to 87 min.", "r²SCAN single point, 11 runs (spin-polarised): from 17 s to 1.8 min (both of those: 26 atoms, 4×4×4 k-mesh, light settings) on 16 vCPUs, summing to 10 min.", "r²SCAN single point (13 atoms, 105 k-points, spin-polarised): 4.6 min on 8 vCPUs (Intel Xeon).", "r²SCAN relaxation, 8 runs (spin-polarised): from 31 s (26 atoms, 4×4×4 k-mesh, 4 steps) to 11 min (26 atoms, 90 k-points, 2 steps) on 16 vCPUs, summing to 35 min.", "r²SCAN relaxation, 4 runs (spin-polarised): from 8.8 min (13 atoms, 80 k-points, 7 steps) to 27 min (26 atoms, 45 k-points, 7 steps) on 4 vCPUs (Intel Xeon), summing to 71 min.", "r²SCAN search for the lowest filling of the orbitals, 2 runs (13 atoms, 12 k-points, spin-polarised, light settings): 59 s to 2.6 min each on 8 vCPUs (Intel Xeon).", "r²SCAN search for the lowest filling of the orbitals, 4 runs (spin-polarised, light settings): from 1.8 min to 5.9 min (both of those: 13 atoms, 12 k-points) on 4 vCPUs (Intel Xeon), summing to 15 min.", "r²SCAN single point with band energies (26 atoms, 90 k-points, bands at 111 k-points, spin-polarised): 6.3 min on 16 vCPUs (Intel Xeon).", "r²SCAN single point with band energies, 2 runs (26 atoms, 90 k-points, spin-polarised): 20 min (bands at 15 k-points) and 20 min (bands at 39 k-points) on 4 vCPUs (Intel Xeon).", "Together these used 29 vCPU-hours."]}}